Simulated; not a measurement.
{"formula": "Ca4AsNSe", "space_group": "I4mm", "property": "spin–orbit splittings at the band edges", "method": {"name": "r²SCAN with spin–orbit coupling", "program": "dft", "known_error": "In our tests on 11 semiconductors with no atom heavier than tellurium, r²SCAN's split-off energies were typically 5% under the measured ones (in Carrier and Wei, arXiv:cond-mat/0403409), while its gaps are usually too narrow, and its spin splittings have had only one test against measurement (Sakano et al., arXiv:1205.3005)."}, "notes": ["The bands, and so the gap, were made self-consistent with spin–orbit coupling, with no atom moved.", "Coordinates of k are in the reciprocal axes of the conventional cell.", "The remaining notes are on the crystal's structure and ground state.", "The gap in r²SCAN is typically 20 to 30% too narrow, by our tests."], "values": {"r²SCAN_gap_without_the_coupling_eV": 1.31, "r²SCAN_gap_with_the_coupling_eV": 1.27, "valence_top_at": "Γ", "conduction_bottom_at": "zone-boundary point k = (0, 0, 1)", "valence_spin_splitting_meV": 0, "valence_spin_splitting_coefficient_α_eV_Å": "under 0.05", "conduction_spin_splitting_meV": 0, "conduction_spin_splitting_coefficient_α_eV_Å": "under 0.05"}, "structure": {"cell": {"a": 4.637, "c": 15.121}, "sites": [["Ca", "2a", 0, 0, 0], ["Ca", "2a", 0, 0, 0.3279], ["Ca", "4b", 0, 0.5, 0.1597], ["As", "2a", 0, 0, 0.5237], ["N", "2a", 0, 0, 0.1725], ["Se", "2a", 0, 0, 0.8047]], "relaxed_in": "r²SCAN", "starting_structure": "a calculated one from the Alexandria database"}, "ground_state": {"method": "r²SCAN", "program": "dft", "energy_above_hull_meV_per_atom": 34, "magnetic_order": "none"}, "notes_on_the_results": {"notes": ["Without the coupling, neither edge is a threefold level that lies clear of the other bands, so no split-off energy is given.", "Spins at the valence edge: the band's two branches lie within 1 meV of each other. Near Γ they have no splitting that is linear in k, or one with a coefficient under 0.05 eV Å. The fit gives about 0.005, which is too small to be resolved here.", "Spins at the conduction edge: the band's two branches lie within 1 meV of each other. Near the zone-boundary point k = (0, 0, 1) they have no splitting that is linear in k, or one with a coefficient under 0.05 eV Å."]}, "run_times": {"this_property": ["r²SCAN+SOC single point with band energies (7 atoms, 75 k-points, with a search for the band edges over many further k-points): 23 s on 16 vCPUs (AMD EPYC)."]}}